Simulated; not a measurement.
{"formula": "ScZrAu2Zn2", "space_group": "P-3m1", "property": "optical response and colour of a metal", "method": {"name": "r²SCAN", "program": "dft", "known_error": "In our tests on 21 metals, its reflectance near 633 nm missed the measured one by 4 percentage points in the median, but by 19 to 28 in copper, TiN and AuAl₂, and in an earlier test by 38 in VN."}, "notes": ["The spectrum is that of independent particles, without local fields or spin–orbit coupling. The free electrons' damping isn't calculated, but taken as 0.1 eV. The transitions between bands are smeared by 0.1 eV, and their lifetimes, which would smooth peaks and dips, are left out.", "A reflectance is a flat surface's at normal incidence, and the colour is that of its mirror reflection in daylight. They and ε are means over polarisations. The film is free-standing and has that mean ε, and the sunlight is AM1.5G. The sphere is far smaller than the wavelength, and a value for a range is a mean over photon energy.", "r²SCAN puts the filled d bands of Au too high, so any transitions from them begin too low, in a true metal by some tenths of an eV. These are the figures of the magnetic order that is given, and can change much with that order. The plasma energy and colour can be far off if the moments are false.", "The lowest plasmon is taken as the first energy at which ε₁ rises through zero with an ε₂ under 2, or under 5 if that zero is sharp. The strongest peak of energy loss can lie far higher. Over 8 eV ε₁ often grazes zero, so the plasmon can be many eV wide, and another zero could have counted. Its energy hasn't been tested against measurement."], "caution": "The crystal's structure or ground state is in some doubt; see the notes after the results.", "structure": {"cell": {"a": 4.499, "c": 6.066}, "sites": [["Sc", "1a", 0, 0, 0], ["Zr", "1b", 0, 0, 0.5], ["Au", "2d", "1/3", "2/3", 0.2529], ["Zn", "2d", "1/3", "2/3", 0.7489]], "relaxed_in": "r²SCAN", "starting_structure": "a calculated one from the Alexandria database"}, "values": {"unscreened_plasma_energy_of_free_electrons_eV": 4.78, "least_unscreened_plasma_energy_over_polarisations_eV": 4.26, "polarisation_of_plasmon_and_onset": "along c", "lowest_plasmon_eV": 12.74, "interband_onset_eV": null, "reflectance_percent": {"450 nm": 53, "550 nm": 52, "633 nm": 53, "650 nm": 53}, "permittivity_at_633_nm": {"ε1": -1.2, "ε2": 18}, "interband_ε2": {"0.5 eV": 51, "0.75 eV": 41, "1 eV": 32, "1.25 eV": 19, "1.5 eV": 18, "2 eV": 18, "3 eV": 10, "5 eV": 11}, "plasmonic_quality_−ε1/ε2_at_633_nm": 0.07, "colour_CIELAB": {"L*": 78, "a*": 1, "b*": 0, "C*": 1}, "sunlight_absorbed_by_an_opaque_piece_percent": 41, "daylight_through_a_10_nm_film_percent": 27, "width_of_hyperbolic_range_eV": 0.0, "absorption_of_a_small_sphere_in_water_um2_per_um3": {"400 to 700 nm": 18, "700 to 1350 nm": 6.3}, "mean_interband_ε2_from_800_to_2500_nm": 31}, "ground_state": {"method": "r²SCAN", "program": "dft", "energy_above_hull_meV_per_atom": 38, "magnetic_order": "ferromagnetic", "kind_of_order_is_decided_in_this_method": false}, "notes_on_the_results": {"notes": ["The free electrons' plasma energy is 4.78 eV (4.3 across c and 5.7 along c). The plasmon is given for light polarised along c, where the crystal conducts best. With the transitions between bands, the lowest plasmon lies at 12.74 eV, where that polarisation's ε₁ rises through zero and ε₂, with the free electrons' part, is 1.1.", "Up to 8 eV, the mean ε₂ of the transitions between bands has a local peak of 11 at 5.0 eV. For light polarised along c, the ε₂ of the transitions between bands is already over 1 at 0.3 eV, the lowest energy that is looked at, so no onset is given. A clear window, in which it stays under 1 just above the plasmon, is looked for only where the plasmon lies under 5 eV.", "At 633 nm, by axis, ε is 0.75 + 16i across c and −5.2 + 21i along c. Depending on the polarisation, it reflects 50% across c and 60% along c, a contrast of 10 points.", "Between 0.5 and 5 eV, a small sphere of it in water absorbs with its most prominent peak at 3.64 eV, where its cross-section for each volume is 46 μm² per μm³ and ε is −2.6 + 5.8i for the polarisation that absorbs most. The sphere's plasmon needs ε₁ near −3.5 and a small ε₂.", "From 3.07 eV to 5.09 eV, ε₁ is negative for one polarisation and positive for another, and that is the widest of several such stretches. But to count as hyperbolic it has to be larger in size than ε₂ in both, and no such range is 0.05 eV wide. Within that stretch it comes nearest at 3.76 eV, where ε is 1.6 + 7.8i across c and −1.2 + 5.8i along c.", "The remaining notes are on the crystal's structure and ground state.", "The magnetic order is undecided, since the lowest states are too close to rank with confidence. DFT often gives a metal weak moments that the real one lacks, so this one's may not be real."]}, "run_times": {"this_property": ["r²SCAN single point with independent-particle optics (6 atoms, 972 k-points, 87 bands, k·p interpolation between the k-points, spin-polarised): 1.8 min on 4 vCPUs (AMD EPYC)."]}}